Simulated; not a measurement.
{"material": "amorphous Si₆₂Na₂₅Al₁₃ oxide", "family": "silicate glasses and oxynitrides", "design": {"base": "Si", "second": "Al", "second_percent": 13, "third": "Na", "third_percent": 25, "fourth": null, "fourth_percent": 0, "nitrogen": 0}, "nominal_atomic_percent": {"Al": 5.08, "Na": 9.77, "O": 60.94, "Si": 24.22}, "method": "One cell of this glass, which learned potentials quenched from the melt and DFT then relaxed. One cell's values scatter about the glass's. Springs kept the hot anions from pairing. So fast a quench leaves more disorder than a real glass has, and the composition may really crystallise or unmix. VASP then calculated the cells in r²SCAN+rVV10 at one k-point, without spin. A cell counts as relaxed if no force is over 0.15 eV/Å. A learned potential proposes how the ions follow a strain or a field, and directions in which it slides are pinned. That can leave one cell's modulus a fifth too high. The moduli are Voigt's averages, an upper bound. Neighbours are counted within 1.32 times the cation's usual distance to its three nearest anions, and their means are over the cations. The mean bond length averages each kind of bond's median. The formation energy is from the elements' crystals and molecules, whose runs had their own cutoff and k-meshes, with no correction. The electrons' responses are plain r²SCAN's. The spectrum is of independent electrons on a finer mesh, with the empty bands raised by HSE06's shift. Tauc's line is fitted where α is 30,000 to 200,000 per cm, and no gap is given where it ends well below the cells' lowest transitions. The index is at 633 nm, from ε∞ in a finite field, with that spectrum's dispersion.", "check_against_measurements": {"summary": "Against measurements on dense films and bulk glasses of oxides and oxynitrides, this method's mean error, and its root-mean-square error in a change, were: density 1% low and 5% (45 cases); Young's modulus 18% low and 21% (29 cases); index 1% high and 3% (34 cases); dielectric constant κ 3% low and 37% (76 cases); Tauc gap 13% low and 23% (31 cases, and 1 with no value). Over amorphous materials of all sorts, they were 1% high and 2% for 50 bond lengths, and 1% high and 13% for 53 coordination numbers. No formation energy or thermal conductivity was compared.", "properties": {"density": {"bar": "met", "least_change_taken_as_resolved": "12%"}, "Young's modulus": {"bar": "missed, with an error in a change of 21% (23% among films), against a bar of 11% and 64% for predicting no change", "least_change_taken_as_resolved": "26%"}, "refractive index": {"bar": "missed, with an error in a change of 4.1% among films, against a bar of 3.5% and 19% for predicting no change", "least_change_taken_as_resolved": "7%"}, "dielectric constant κ": {"bar": "missed, with an error in a change of 37% (45% among films), against a bar of 15% and 90% for predicting no change", "least_change_taken_as_resolved": "57%"}, "Tauc gap": {"bar": "missed, with an error in a change of 23%, against a bar of 9% and 39% for predicting no change", "least_change_taken_as_resolved": "26%"}, "mean bond length": {"bar": "missed, with an error in a change of 2.7% among films, against a bar of 2% and 22% for predicting no change", "least_change_taken_as_resolved": "4%"}, "mean coordination number": {"bar": "missed, with an error in a change of 13% (15% among films), against a bar of 10% and 69% for predicting no change", "least_change_taken_as_resolved": "17%"}}}, "atoms_in_the_cell": {"Al": 5, "Na": 9, "O": 60, "Si": 24}, "density_g_per_cm3": 2.497, "youngs_modulus_gpa": 59.251, "mean_coordination": 4.368, "mean_bond_length_angstrom": 1.894, "formation_energy_ev_per_atom": -2.896, "static_dielectric_constant": 5.658, "refractive_index": 1.518, "tauc_gap_ev": 6.316, "bulk_modulus_gpa": 39.379, "shear_modulus_gpa": 23.715, "electronic_dielectric_constant": 2.276, "hse06_gap_between_levels_at_gamma_ev": 4.997, "failures": [], "structure_from_the_learned_potential": {"cubic_cell_side_angstrom": 11.065, "positions_angstrom": {"Al": [[2.387, 10.467, 2.525], [1.15, 6.74, 9.264], [7.01, 10.775, 1.99], [3.1, 9.249, 10.885], [9.405, 6.054, 2.867]], "Na": [[9.207, 1.703, 0.844], [4.738, 9.077, 3.709], [3.763, 4.507, 7.747], [10.774, 0.458, 3.596], [6.821, 7.775, 7.084], [6.565, 2.3, 9.843], [6.869, 4.925, 6.437], [6.346, 7.078, 1.522], [9.424, 5.265, 9.499]], "O": [[7.819, 0.096, 0.286], [10.305, 3.079, 4.577], [3.105, 2.102, 5.234], [3.304, 5.01, 10.116], [2.586, 7.563, 10.037], [1.707, 3.665, 3.726], [4.24, 3.037, 3.029], [7.547, 6.073, 8.405], [6.804, 9.849, 3.739], [10.216, 10.337, 7.006], [3.346, 9.457, 1.519], [1.675, 6.545, 7.618], [9.538, 7.567, 6.529], [5.568, 9.746, 7.357], [0.776, 8.601, 5.986], [4.14, 6.893, 0.789], [0.397, 8.414, 0.534], [5.069, 6.619, 9.205], [5.3, 0.514, 8.822], [10.262, 2.018, 6.932], [5.791, 4.093, 8.569], [0.245, 1.075, 11.063], [8.871, 5.921, 4.558], [1.857, 3.021, 0.181], [0.804, 5.289, 10.226], [3.711, 4.595, 5.157], [6.648, 9.211, 1.125], [7.096, 9.5, 9.431], [0.808, 0.784, 8.441], [6.418, 3.534, 1.672], [10.504, 10.09, 9.787], [4.563, 9.262, 9.976], [10.671, 4.898, 2.639], [1.061, 0.557, 5.76], [8.655, 0.107, 2.801], [2.376, 5.158, 1.459], [2.191, 1.005, 1.903], [6.527, 5.382, 10.866], [6.554, 2.475, 4.101], [3.507, 0.142, 6.75], [2.884, 7.125, 5.369], [9.436, 9.473, 4.751], [8.012, 2.966, 6.1], [0.776, 9.759, 2.753], [10.19, 7.597, 2.678], [0.04, 2.385, 2.177], [2.064, 10.425, 10.206], [5.487, 6.538, 5.585], [5.797, 0.981, 2.106], [8.094, 0.521, 5.329], [9.775, 4.716, 6.7], [8.076, 5.599, 1.833], [4.133, 6.397, 3.242], [1.828, 7.41, 2.466], [0.38, 6.15, 5.363], [3.024, 10.685, 4.176], [8.865, 8.53, 11.014], [8.436, 3.592, 10.994], [10.674, 7.514, 9.307], [5.855, 1.337, 6.357]], "Si": [[1.168, 1.869, 1.076], [9.869, 6.109, 5.783], [7.106, 1.786, 5.43], [5.605, 9.935, 9.032], [9.628, 3.212, 6.054], [4.136, 6.177, 4.892], [5.739, 2.469, 2.676], [2.672, 0.557, 5.423], [0.04, 0.637, 7.045], [0.464, 8.283, 2.169], [0.686, 0.04, 9.879], [3.203, 3.347, 4.222], [5.041, 0.249, 7.207], [10.356, 8.613, 10.426], [6.329, 5.456, 9.21], [7.642, 9.604, 10.97], [1.466, 7.108, 6.12], [10.257, 8.992, 6.079], [0.152, 3.596, 3.299], [3.881, 6.544, 10.268], [3.069, 6.508, 2.013], [8.229, 10.425, 4.176], [7.473, 4.477, 0.815], [2.003, 4.597, 11.05]]}}, "structure_relaxed_by_dft": {"cubic_cell_side_angstrom": 10.953, "positions_angstrom": {"Al": [[2.495, 10.266, 2.589], [1.129, 6.558, 9.083], [6.837, 10.634, 1.948], [3.053, 9.058, 10.736], [9.22, 6.043, 2.841]], "Na": [[9.113, 1.651, 0.89], [4.862, 9.011, 4.869], [3.714, 4.171, 7.639], [10.685, 0.445, 3.534], [7.009, 7.779, 7.151], [6.537, 2.196, 9.928], [6.793, 5.027, 6.128], [6.075, 7.102, 1.895], [9.361, 5.093, 9.351]], "O": [[7.66, 0.091, 0.207], [10.222, 3.084, 4.537], [3.039, 2.148, 5.185], [3.322, 4.84, 9.916], [2.542, 7.379, 9.871], [1.693, 3.85, 3.757], [4.138, 3.076, 2.966], [7.51, 5.905, 8.184], [6.69, 9.742, 3.723], [10.055, 10.309, 6.975], [3.311, 9.263, 1.468], [1.65, 6.446, 7.436], [9.426, 7.58, 6.476], [5.484, 9.712, 7.198], [0.798, 8.617, 5.952], [4.103, 6.726, 0.706], [0.426, 8.334, 0.532], [5.022, 6.465, 8.949], [5.286, 0.491, 8.812], [10.114, 2.084, 6.921], [5.765, 3.9, 8.43], [0.262, 0.917, 0.126], [8.699, 5.897, 4.545], [1.932, 2.825, 0.106], [0.81, 5.045, 9.953], [3.783, 4.599, 5.184], [6.536, 9.079, 1.079], [7.035, 9.298, 9.259], [0.772, 0.869, 8.421], [6.29, 3.487, 1.557], [10.421, 9.925, 9.624], [4.5, 9.04, 9.785], [10.461, 4.873, 2.57], [1.015, 0.608, 5.728], [8.503, 0.141, 2.717], [2.288, 5.022, 1.332], [2.257, 0.934, 1.993], [6.471, 5.319, 10.651], [6.435, 2.517, 4.025], [3.419, 0.288, 6.819], [2.879, 7.149, 5.228], [9.37, 9.47, 4.677], [7.917, 3.059, 5.998], [0.85, 9.614, 2.813], [10.032, 7.567, 2.656], [0.151, 2.39, 2.185], [2.096, 10.277, 10.017], [5.474, 6.726, 5.362], [5.642, 0.966, 2.066], [7.975, 0.584, 5.26], [9.758, 4.753, 6.651], [7.851, 5.617, 1.856], [4.069, 6.168, 3.132], [1.775, 7.222, 2.438], [0.338, 6.22, 5.183], [3.075, 10.542, 4.271], [8.781, 8.416, 10.914], [8.427, 3.594, 0.002], [10.547, 7.327, 9.224], [5.766, 1.434, 6.321]], "Si": [[1.245, 1.762, 1.115], [9.753, 6.129, 5.721], [7.009, 1.867, 5.366], [5.544, 9.779, 8.901], [9.536, 3.266, 6.0], [4.123, 6.176, 4.779], [5.614, 2.467, 2.602], [2.63, 0.604, 5.428], [0.005, 0.711, 7.023], [0.468, 8.179, 2.171], [0.697, 0.001, 9.793], [3.173, 3.412, 4.205], [4.977, 0.362, 7.201], [10.264, 8.469, 10.31], [6.287, 5.3, 9.0], [7.546, 9.462, 10.825], [1.457, 7.105, 5.982], [10.161, 8.994, 6.022], [0.165, 3.638, 3.262], [3.878, 6.39, 10.064], [3.009, 6.353, 1.912], [8.117, 10.365, 4.114], [7.371, 4.482, 0.788], [2.011, 4.405, 10.818]]}}, "run_times": ["melt and quench on the learned potential PET-MAD-S 1.6 (with VASP's single points, to correct its pressure), 6 runs (97 to 104 atoms): 5,758 to 8,259 s each on 4 vCPUs (AMD EPYC).", "r²SCAN+rVV10 relaxation in VASP, 6 runs (97 to 104 atoms): 707 to 5,984 s each on 16 vCPUs (AMD EPYC, Intel Xeon).", "r²SCAN response to a field in VASP, 4 runs (98 to 104 atoms): 1,152 to 1,561 s each on 16 vCPUs (AMD EPYC).", "r²SCAN+rVV10 force constants in VASP, 4 runs (98 to 104 atoms): 1,080 to 1,692 s each on 16 vCPUs (AMD EPYC).", "r²SCAN+rVV10 elastic constants in VASP, 6 runs (97 to 104 atoms): 1,643 to 2,163 s each on 16 vCPUs (AMD EPYC, Intel Xeon).", "HSE06 levels in VASP, 4 runs (98 to 104 atoms): 97 to 210 s each on 16 vCPUs (AMD EPYC, Intel Xeon).", "r²SCAN optical spectrum in VASP, 4 runs (98 to 104 atoms): 419 to 712 s each on 16 vCPUs (AMD EPYC, Intel Xeon).", "r²SCAN response to a field in VASP (again, by damped steps, as the Born charges had missed their sum rule), 2 runs (98 to 102 atoms): 1,530 to 2,074 s each on 16 vCPUs (AMD EPYC)."]}